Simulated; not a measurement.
{"formula": "NaLiSO4", "space_group": "P31c", "property": "relaxed structure and formation energy", "method": {"name": "r²SCAN", "program": "dft", "known_error": "On oxides and halides in our tests, it missed measured formation enthalpies by 0.07 eV per atom and volumes by 1% on average. Its competing phases and elements may have used any of our builds. Put on one zero, their energies agreed within 0.13 meV per atom in nine of ten, but about one magnetic run in fifty ended in another state."}, "notes": ["A learned potential took the relaxation's first steps, and DFT finished it. No distortion of lower symmetry was looked for, except any that an order of spins or orbitals brings, so the crystal may be unstable against one.", "The hull is built from a list of measured and predicted phases of these elements, in the same method. Most of those were relaxed by a learned potential and then loosely by DFT, which in a few left the potential's cell as it was.", "A label such as S1 counts that element's sites, in the structure's order.", "The formation energy is relative to bcc Na, bcc Li, orthorhombic S₈ and O₂ molecules.", "Our list of phases has no other structure of this formula, so none was compared.", "The gap in r²SCAN is typically 20 to 30% too narrow, by our tests."], "structure": {"cell": {"a": 7.597, "c": 9.835}, "sites": [["Na", "6c", 0.0263, 0.4813, 0], ["Li", "6c", 0.037, 0.791, 0.2287], ["S", "2a", 0, 0, 0.4885], ["S", "2b", "1/3", "2/3", 0.2947], ["S", "2b", "1/3", "2/3", 0.7261], ["O", "2a", 0, 0, 0.3351], ["O", "2b", "1/3", "2/3", 0.1448], ["O", "2b", "1/3", "2/3", 0.8762], ["O", "6c", 0.0983, 0.2119, 0.0383], ["O", "6c", 0.1593, 0.6831, 0.6748], ["O", "6c", 0.2293, 0.7742, 0.347]], "relaxed_in": "r²SCAN", "before_relaxation": {"source": "a measured one from the Crystallography Open Database", "space_group": "P31c", "cell": {"a": 7.628, "c": 9.856}, "sites": [["Na", "6c", 0.0236, 0.4779, 0], ["Li", "6c", 0.0324, 0.7876, 0.2282], ["S", "2a", 0, 0, 0.4865], ["S", "2b", "1/3", "2/3", 0.2917], ["S", "2b", "1/3", "2/3", 0.7255], ["O", "2a", 0, 0, 0.3341], ["O", "2b", "1/3", "2/3", 0.1429], ["O", "2b", "1/3", "2/3", 0.8739], ["O", "6c", 0.101, 0.2099, 0.0361], ["O", "6c", 0.1684, 0.6934, 0.6736], ["O", "6c", 0.2261, 0.7687, 0.3436]]}}, "values": {"formation_energy_eV_per_atom": -2.009, "energy_above_hull_meV_per_atom": 0, "cohesive_energy_eV_per_atom": 4.43, "band_gap_eV": 6.51, "gap_is_direct": true, "least_direct_gap_eV": 6.51, "density_g_per_cm3": 2.55, "volume_Å3_per_atom": 11.71, "magnetic_order": "none", "dimensions_of_bonding": 3, "is_polar": true, "nearest_neighbours_Å": {"S–O": 1.47, "Li–O": 1.9, "Na–O": 2.35}, "neighbours": {"Na": "8 O at 2.35 to 3.06 Å [1 more O at 3.47 Å]", "Li": "4 O at 1.90 to 2.04 Å [LiO₄ tetrahedron, angles 95 to 130°]", "S1, S2 and S3": "4 O at 1.47 to 1.51 Å", "O1": "1 S at 1.51 Å and 3 Li at 2.04 Å", "O2 and O3": "1 S at 1.47 to 1.48 Å and 3 Na at 2.37 to 2.48 Å", "O4 and O5": "1 S at 1.48 Å, 1 Li at 1.90 to 2.02 Å and 2 Na (1 at 2.35 to 2.40 and 1 at 2.94 to 3.06 Å)", "O6": "1 S at 1.48 Å, 1 Li at 1.92 Å and 2 Na at 2.44 and 2.68 Å"}, "shortest_distances_of_other_pairs_Å": {"Li–Li": 3.02, "Na–S": 3.12, "Na–Li": 3.23, "Na–Na": 3.52}, "lowest_mixture_of_other_formulas": [{"formula": "Li2SO4", "space_group": "P2_1/c", "share_of_atoms": 0.5, "formation_energy_eV_per_atom": -2.043, "structure_is_from": "the Materials Project"}, {"formula": "Na2SO4", "space_group": "Fddd", "share_of_atoms": 0.5, "formation_energy_eV_per_atom": -1.969, "structure_is_from": "the Materials Project"}], "energy_above_that_mixture_meV_per_atom": -3}, "measured": ["Measured at 296 K: a = 7.628 Å and c = 9.856 Å (Karppinen, Acta Crystallographica B, 2015; COD 2106021). The relaxed volume is 1.0% smaller. In the measured cell, the relaxed fractional coordinates put every atom within 0.08 Å of its measured place.", "The measured refractive index is 1.495, for light polarised along c, on a sample made by melting (Swanson et al., NBS Monograph 25, Section 6, 1968).", "The measured refractive index is 1.491, for light polarised in the basal plane, on a sample made by melting (Swanson et al., NBS Monograph 25, Section 6, 1968).", "Measured: density 2.54 g/cm³ (hexagonal).", "Measured: volume 11.83 Å³/atom (296 K, diffraction)."], "notes_on_the_results": {"notes": ["Through its 8 O, Na shares faces with 2 Na, edges with 2 Na, 1 Li and 2 S, and corners with 4 Li and 4 S. Through its 4 O, Li shares an edge with 1 Na, and corners with 4 Na, 2 Li (Li–O–Li 96°) and 4 S. Through its 4 O, S1 shares corners with 6 Na and 6 Li. Through their 4 O, S2 and S3 each share edges with 3 Na, and corners with 3 Na and 3 Li.", "The relaxed crystal is itself among the listed phases, one from the Materials Project, and the Materials Project or the COD lists a sample in its space group.", "No moments survive from a start with parallel spins.", "The band gap is direct, at Γ."]}, "run_times": {"relaxation_and_ground_state": ["The learned potential PET-MAD, first guess at the structure, which DFT may not use (42 atoms): 24 s on 4 vCPUs (AMD EPYC).", "r²SCAN single point, 2 runs (42 atoms): 16 s (81 k-points) and 18 s (3×3×3 k-mesh, spin-polarised) on 16 vCPUs (AMD EPYC).", "r²SCAN relaxation (42 atoms, 3×3×3 k-mesh, 5 steps): 18 s on 16 vCPUs (AMD EPYC).", "r²SCAN single point with band energies (42 atoms, 3×3×3 k-mesh, bands at 38 k-points): 41 s on 16 vCPUs (AMD EPYC).", "r²SCAN single point with band energies (42 atoms, 3×3×3 k-mesh, bands at 3 k-points): 33 s on 4 vCPUs (AMD EPYC).", "Together these used 29 vCPU-minutes."]}}